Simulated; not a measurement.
{"formula": "PaSeCl2", "space_group": "P2_1/m", "property": "relaxed structure and formation energy", "method": {"name": "r²SCAN+rVV10", "program": "dft", "known_error": "On compounds of Pa to Cm in our tests, with or without rVV10, it missed over 50 measured formation enthalpies by 0.07 to 0.08 eV per atom and 147 volumes by 2.2% on average. Its competing phases and elements may have used any of our builds. Put on one zero, their energies agreed within 0.13 meV per atom in nine of ten, but about one magnetic run in fifty ended in another state."}, "notes": ["The values with spin–orbit coupling rest on a further run, with no atom moved and the spins started along c. All the others leave it out. With Pa to Cm we haven't tested the coupling's effect on the formation energy against measurement, and it can differ much between functionals and between programs.", "The hull is built from a list of measured and predicted phases of these elements, in the same method. Most of those were relaxed by a learned potential and then loosely by DFT, which in a few left the potential's cell as it was.", "In our tests the cohesive energies of Th to Cm missed by up to 1 eV per atom.", "A label such as Cl1 counts that element's sites, in the structure's order.", "Our list of phases has no other structure of this formula, so none was compared.", "Few compounds of Pa have been made, so a missing competing phase is likelier than usual.", "A partly filled 5f shell has several states in r²SCAN, and a calculation can end in one that is up to 0.1 eV per atom above the lowest, with another gap and another ranking of the magnetic orders.", "The moments on protactinium are the spins alone, without the orbital moment, which opposes the spin and is usually as large or larger. The real moments on protactinium, and their order, may be quite different, or they may vanish.", "Protactinium has no stable isotope, so this crystal is radioactive.", "Its gap is called direct or indirect in the zone of the magnetic cell, which is twice as large as the crystal's primitive cell and folds its bands. r²SCAN puts the filled 5f levels of protactinium too high and the empty ones too low, so the real gap may be much wider than r²SCAN's, as it was by 1.5 to 2 eV in our tests of three dioxides.", "With spin–orbit coupling a gap in r²SCAN+rVV10 is usually too narrow, so it needn't be nearer the real one than the gap without.", "r²SCAN+rVV10 can choose the wrong magnetic order, or give one to a crystal that really has none."], "caution": "Some of these results are doubtful; see the notes after them.", "structure": {"cell": {"a": 6.217, "b": 4.248, "c": 9.265, "beta": 91.94}, "sites": [["Pa", "2e", 0.0995, 0.25, 0.1943], ["Se", "2e", 0.7498, 0.25, 0.9824], ["Cl", "2e", 0.0705, 0.25, 0.6571], ["Cl", "2e", 0.4486, 0.25, 0.3431]], "relaxed_in": "r²SCAN+rVV10", "before_relaxation": {"source": "a calculated one from the Alexandria database", "space_group": "P2_1/m", "cell": {"a": 7.019, "b": 4.12, "c": 10.101, "beta": 92.39}, "sites": [["Pa", "2e", 0.0909, 0.25, 0.1753], ["Se", "2e", 0.7704, 0.25, 0.9893], ["Cl", "2e", 0.0737, 0.25, 0.6892], ["Cl", "2e", 0.3873, 0.25, 0.3259]]}}, "values": {"formation_energy_eV_per_atom": -1.947, "energy_above_hull_meV_per_atom": 102, "cohesive_energy_eV_per_atom": 4.99, "band_gap_eV": 0.8, "gap_is_direct": true, "least_direct_gap_eV": 0.8, "density_g_per_cm3": 5.17, "volume_Å3_per_atom": 30.57, "magnetic_order": "antiferromagnetic", "kind_of_order_is_decided_in_this_method": true, "net_moment_μB_per_formula_unit": 0.0, "formation_energy_with_spin_orbit_eV_per_atom": -1.943, "band_gap_with_spin_orbit_eV": 0.64, "dimensions_of_bonding": 1, "is_polar": false, "nearest_neighbours_Å": {"Pa–Cl": 2.53, "Pa–Se": 2.86}, "neighbours": {"Pa": "3 Cl (1 at 2.53 and 2 at 2.76 Å) and 3 Se (2 at 2.86 and 1 at 2.88 Å) [PaCl₃Se₃ octahedron, angles 82 to 101°]", "Se": "3 Pa (2 at 2.86 and 1 at 2.88 Å)", "Cl1": "2 Pa at 2.76 Å (101° apart)", "Cl2": "1 Pa at 2.53 Å"}, "lowest_mixture_of_other_formulas": [{"formula": "PaCl4", "space_group": "I4_1/a", "share_of_atoms": 0.625, "formation_energy_eV_per_atom": -2.297, "structure_is_by_analogy": true}, {"formula": "PaSe2", "space_group": "Pnma", "share_of_atoms": 0.375, "formation_energy_eV_per_atom": -1.637, "structure_is_by_analogy": true}], "energy_above_that_mixture_meV_per_atom": 102}, "notes_on_the_results": {"notes": ["DFT reaches this structure both by itself and after a learned potential has taken the relaxation's first steps. No distortion of lower symmetry was looked for, except any that an order of spins or orbitals brings, so the crystal may be unstable against one.", "The crystal's relaxation moved far from the starting structure.", "Through its 3 Se and 3 Cl, Pa shares edges with 4 Pa.", "The strongest bonds, judged by their lengths, form chains, and the shortest contact between those is Cl–Cl at 3.64 Å.", "The formation energy is relative to tetragonal Pa, trigonal Se and Cl₂ molecules.", "The PaCl₄ in the mixture lies 2 meV per atom below a measured form, which is in space group I4_1/amd (COD 4031206)."]}, "run_times": {"relaxation_and_ground_state": ["The learned potential PET-MAD, first guess at the structure, which DFT may not use (8 atoms): 7 s on 4 vCPUs (AMD EPYC).", "r²SCAN+rVV10 single point, 3 runs (8 atoms): from 13 s (120 k-points, light settings) to 30 s (36 k-points, spin-polarised) on 4 vCPUs (Intel Xeon), summing to 70 s.", "r²SCAN+rVV10 single point, 18 runs (spin-polarised, light settings): from 6 s (8 atoms, 120 k-points) to 46 s (32 atoms, 36 k-points) on 16 vCPUs, summing to 4.1 min.", "r²SCAN+rVV10 relaxation, 6 runs (spin-polarised): from 7 s (8 atoms, 60 k-points, 2 steps) to 46 s (8 atoms, 160 k-points, 10 steps) on 16 vCPUs (Intel Xeon), summing to 3.0 min.", "r²SCAN+rVV10 single point, 14 runs (spin-polarised, light settings): from 20 s (8 atoms, 120 k-points) to 1.7 min (16 atoms, 60 k-points) on 16 vCPUs, summing to 10 min.", "r²SCAN+rVV10 single point with band energies, 3 runs (16 atoms, spin-polarised): from 19 s (24 k-points, bands at 13 k-points) to 52 s (72 k-points, bands at 153 k-points) on 16 vCPUs (Intel Xeon), summing to 1.8 min.", "r²SCAN+rVV10+SOC single point with band energies, 2 runs (16 atoms, 24 k-points): 54 s (bands at 13 k-points) and 57 s (with a search for the band edges over many further k-points) on 16 vCPUs (Intel Xeon).", "Together these used 5.6 vCPU-hours."]}}